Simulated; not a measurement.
{"formula": "ZrNi2Ga4", "space_group": "Pnma", "property": "plasma frequency and Fermi velocity", "method": {"name": "r²SCAN", "program": "The DFT code and BoltzTraP2 26.3.1", "known_error": "In our tests on 28 metals, its plasma frequencies missed the measured ones by 13% in the median and were mostly too high, most of all in the magnets Fe and FeSn, at 1.7 and 2.6 times the measured."}, "notes": ["BoltzTraP2 interpolated the bands from 1584 irreducible k-points. The sums over the Fermi surface are at 300 K, without spin–orbit coupling. The plasma frequency is Drude's, unscreened. All electrons are taken to have one mean free path λ, which isn't calculated. Correlations that make electrons heavier are left out."], "structure": {"cell": {"a": 16.291, "b": 4.022, "c": 6.263}, "sites": [["Zr", "4c", 0.1404, 0.25, 0.0058], ["Ni", "4c", 0.2155, 0.25, 0.5244], ["Ni", "4c", 0.4632, 0.25, 0.7442], ["Ga", "4c", 0.0695, 0.25, 0.4875], ["Ga", "4c", 0.3058, 0.25, 0.2245], ["Ga", "4c", 0.316, 0.25, 0.8127], ["Ga", "4c", 0.4667, 0.25, 0.353]], "relaxed_in": "r²SCAN", "starting_structure": "a calculated one from the Alexandria database"}, "values": {"plasma_frequency_eV": 3.64, "rms_fermi_velocity_1e5_m_per_s": 4.25, "resistivity_times_mean_free_path_1e-16_ohm_m2": 17.2, "lowest_plasma_frequency_eV": 1.41, "highest_plasma_frequency_eV": 5.3, "resistivity_times_mean_free_path_along_best_axis_1e-16_ohm_m2": 8.47, "resistivity_times_mean_free_path_along_worst_axis_1e-16_ohm_m2": 90.0}, "ground_state": {"method": "r²SCAN", "program": "dft", "energy_above_hull_meV_per_atom": 34, "magnetic_order": "none"}, "notes_on_the_results": {"notes": ["The plasma frequency is 5.30 eV along b, 3.10 along c and 1.41 along a, with a root mean square of 3.64. On their own k-mesh, these sums have 0.41 states per eV and atom at the Fermi level.", "The resistivity times λ is 8.47 × 10⁻¹⁶ Ω m² along b, 22.3 along c and 90.0 along a, with a harmonic mean of 17.2."]}, "run_times": {"this_property": ["r²SCAN single point with band energies, 11 runs (28 atoms, 120 k-points): from 37 s (bands at 45 k-points) to 4.5 min (bands at 648 k-points) on 16 vCPUs (Intel Xeon), summing to 28 min.", "BoltzTraP2, band interpolation and Boltzmann transport, 5 runs (28 atoms): from 4 s (12 bands, 45 irreducible k-points) to 17 s (13 bands, 1,584 irreducible k-points) on 4 vCPUs (AMD EPYC), summing to 36 s.", "Together these used 7.4 vCPU-hours."]}}